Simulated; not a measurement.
{"formula": "Ge4Se3S", "space_group": "P-1", "property": "a dopant's or impurity's charge states, levels and formation energy", "of": {"defect": "Hf on Ge's site", "site": ["Ge", "2i", 0.2437, 0.8702, 0.3798]}, "series": ["Guests on Ge's site in Ge4Se3S (P-1)", "Hf on Ge's site in different crystals"], "results": {"r²SCAN+rVV10": {"method": {"name": "r²SCAN+rVV10 supercell at one k-point, searched from several starting structures in PBEsol, corrected for its size, and set against HSE06's band edges, with the energies of the states that are stable or nearly so from a larger supercell of 144 atoms at four k-points", "program": "VASP 6.6.1 for the supercells and the alignment of the band edges, and our DFT code for the host's permittivities, gap in HSE06 and competing phases, with our own scripts for the search, the relaxations and the size correction", "known_error": "As it's run here, against 33 measured levels of 4d and 5d metals on a site (21 in Si or Ge), this method was 0.18 eV off on average, or 14% of the gap (35% at worst), and mostly too high, where guessing mid-gap is 26% off. Any that it didn't find in the gap (5) count as at its edge. That passed our mark. The tests of the method as it's run here weren't blind: the calculation, and our rules for which values count, were refined after results on those cases had been seen, though nothing was fitted to them. Formation energies were checked only for 8 interstitial 3d metals in Si, and were 0.43 eV (16%) from measured ones on average, and mostly too low.", "formation_energies": "They are VASP's, all raised by 0.02 eV, which is our DFT code's difference from it on single points at a charge of +1, each with its own elements. That is because VASP's PAW files here are lighter."}, "values": {"host_band_gap_in_HSE06_eV": 1.46, "stable_charges": [2, 1, 0], "further_charges_may_be_stable": true, "transition_levels": [{"charges": "+2/+1", "above_valence_band_eV": 0.72, "below_conduction_band_eV": 0.73}, {"charges": "+1/0", "above_valence_band_eV": 0.98, "below_conduction_band_eV": 0.47}], "formation_energy_with_fermi_level_at_valence_band_top_eV": {"+2": 1.76, "+1": 2.49, "0": 3.47}, "formation_energy_with_fermi_level_in_mid_gap_eV": 3.21, "growth_for_these_energies": {"favours_the_defect": "most", "chemical_potentials_from_elements_at_0_K_eV": {"Hf": -4.21, "Ge": 0.0}, "in_equilibrium_with": ["the phases into which the crystal would decompose, in its place", "solid GeS₂ from the Materials Project", "solid HfS₂ from the Materials Project"]}, "unpaired_electrons": {"+2": 0, "+1": 1, "0": null}}, "bader_charges": {"method": "Bader's partition of r²SCAN+rVV10's density in our DFT code, on VASP's structures and spins, in units of e. They are usually much smaller than formal charges.", "by_the_cell's_charge": {"+2": {"guest": 2.07, "atom_that_it_replaces": 0.75, "nearest_neighbours": [{"element": "Ge", "count": 2, "mean_charge": 0.66, "in_the_perfect_crystal": 0.74}, {"element": "Se", "count": 4, "mean_charge": -0.75, "in_the_perfect_crystal": -0.68}, {"element": "S", "count": 3, "mean_charge": -0.91, "in_the_perfect_crystal": -0.86}]}, "+1": {"guest": 1.88, "atom_that_it_replaces": 0.75, "nearest_neighbours": [{"element": "Ge", "count": 1, "mean_charge": 0.62, "in_the_perfect_crystal": 0.74}, {"element": "Se", "count": 3, "mean_charge": -0.79, "in_the_perfect_crystal": -0.68}, {"element": "S", "count": 2, "mean_charge": -0.95, "in_the_perfect_crystal": -0.86}]}, "0": {"guest": 1.89, "atom_that_it_replaces": 0.75, "nearest_neighbours": [{"element": "Ge", "count": 2, "mean_charge": 0.39, "in_the_perfect_crystal": 0.74}, {"element": "Se", "count": 2, "mean_charge": -0.83, "in_the_perfect_crystal": -0.68}, {"element": "S", "count": 2, "mean_charge": -0.97, "in_the_perfect_crystal": -0.86}]}}}, "second_code": {"method": "Our DFT code repeated the stable states in r²SCAN+rVV10 as single points on VASP's structures and spins, with its own PAW files and its own energies of the elements. It then searched each for a lower electronic state, with the spin free and the atoms held. The structures, the band edges, any change in a larger supercell and any hydrogen-like estimate are taken from the first calculation, so those aren't checked.", "levels_above_valence_band": {"(+2/+1)": {"VASP_eV": 0.72, "dft_eV": 0.72, "difference_as_percent_of_the_gap": -0.1}, "(+1/0)": {"VASP_eV": 0.98, "dft_eV": 1.0, "difference_as_percent_of_the_gap": 1.5}}, "formation_energy_from_the_elements_in_mid_gap": {"VASP_eV": -1.02, "dft_eV": -1.0, "difference_as_percent": 2.0}, "search_by_charge": {"+2": "It found no state more than 0.05 eV lower.", "+1": "It found no state more than 0.05 eV lower.", "0": "It found no state more than 0.05 eV lower."}}, "g0w0": {"method": "Our DFT code ran G₀W₀ from r²SCAN, without spin–orbit coupling, on the host's own cell, with a k-mesh of 3×3×2, and on the defect's closed shells, with the supercell's 64 sites and one k-point. A closed shell's quasiparticle gives the level with the atoms held, and our own code corrects that for the cell's size, taking its charge as a point. VASP's energy of the relaxation that follows is added where an electron leaves, and subtracted where one arrives. A level that takes several electrons at once is the mean of its steps. These levels weren't converged in the cell's size or checked against measurements, and a d or f level can depend strongly on the functional from which G₀W₀ starts.", "host's_gap_eV": 1.6, "levels": {"(+1/0)": {"r²SCAN+rVV10's_level_as_percent_of_HSE06's_gap": 67, "G₀W₀'s_level_above_its_valence_band_eV": 1.08, "as_percent_of_its_gap": 67, "steps": [{"from_charge": 0, "to_charge": 1, "G₀W₀'s_level_with_the_atoms_held_eV": 0.45, "r²SCAN+rVV10's_relaxation_energy_eV": 0.64, "change_in_a_larger_supercell_eV": -0.01}]}}}}, "HSE06": {"method": {"name": "HSE06 supercell at one k-point, with the atoms relaxed from where r²SCAN+rVV10 left them after a search in PBEsol, and corrected for its size, with r²SCAN+rVV10's changes of energy in a larger supercell of 144 atoms at four k-points", "program": "Our DFT code, after the semilocal runs in VASP 6.6.1, with our own scripts for the search, the relaxations and the size correction", "known_error": "As it's run here, against 33 measured levels of 4d and 5d metals on a site (21 in Si or Ge), this method was 0.12 eV off on average, or 10% of the gap (32% at worst), and mostly too high, where guessing mid-gap is 26% off. Any that it didn't find in the gap (6) count as at its edge. That passed our mark. The tests of the method as it's run here weren't blind: the calculation, and our rules for which values count, were refined after results on those cases had been seen, though nothing was fitted to them."}, "values": {"host_band_gap_eV": 1.47, "stable_charges": [2, 1, 0], "further_charges_may_be_stable": true, "transition_levels": [{"charges": "+2/+1", "above_valence_band_eV": 0.8, "below_conduction_band_eV": 0.67}, {"charges": "+1/0", "above_valence_band_eV": 1.09, "below_conduction_band_eV": 0.37}], "capture_of_a_carrier": {"check_of_the_relaxation_energy": {"method": "r²SCAN+rVV10 in VASP, on its own structures, corrected for each cell's size", "in_the_first_supercell_at_one_k_point_eV": 0.16, "in_144_atoms_with_four_k_points_eV": 0.17}, "charge_before": 1, "captures": "hole", "zero_phonon_line_eV": 0.8, "relaxation_energy_eV": 0.2, "mean_phonon_energy_meV": 26, "huang_rhys_factor": null, "classical_barrier_to_nonradiative_capture_eV": 0.44, "emission_peak_if_radiative_eV": 0.59, "emission_width_at_300_K_eV": 0.25}}}, "DD-RSH-CAM": {"method": {"name": "DD-RSH-CAM supercell at one k-point, with the atoms relaxed from where r²SCAN+rVV10 left them after a search in PBEsol, and corrected for its size, with r²SCAN+rVV10's changes of energy in a larger supercell of 144 atoms at four k-points", "program": "Our DFT code, after the semilocal runs in VASP 6.6.1, with our own scripts for the search, the relaxations and the size correction", "known_error": "As it's run here, against 31 measured levels of 4d and 5d metals on a site (21 in Si or Ge), this method was 0.17 eV off on average, or 13% of the gap (32% at worst), and mostly too high, where guessing mid-gap is 25% off. Any that it didn't find in the gap (6) count as at its edge. That passed our mark. It gave no value for 2 more. The tests of the method as it's run here weren't blind: the calculation, and our rules for which values count, were refined after results on those cases had been seen, though nothing was fitted to them."}, "values": {"host_band_gap_eV": 1.41, "stable_charges": [2, 1, 0], "further_charges_may_be_stable": true, "transition_levels": [{"charges": "+2/+1", "above_valence_band_eV": 0.8, "below_conduction_band_eV": 0.61}, {"charges": "+1/0", "above_valence_band_eV": 1.09, "below_conduction_band_eV": 0.32}], "capture_of_a_carrier": {"check_of_the_relaxation_energy": {"method": "r²SCAN+rVV10 in VASP, on its own structures, corrected for each cell's size", "in_the_first_supercell_at_one_k_point_eV": 0.16, "in_144_atoms_with_four_k_points_eV": 0.17}, "charge_before": 1, "captures": "hole", "zero_phonon_line_eV": 0.8, "relaxation_energy_eV": 0.22, "mean_phonon_energy_meV": 22, "huang_rhys_factor": null, "classical_barrier_to_nonradiative_capture_eV": 0.4, "emission_peak_if_radiative_eV": 0.59, "emission_width_at_300_K_eV": 0.26}}}}, "agreement": "The functionals r²SCAN+rVV10, HSE06 and DD-RSH-CAM agree that this defect can turn positive (a donor level), and that it is stable at a charge of +2, +1 and 0. A level counts here however deep it is, and needn't dope the crystal. Further charges may be stable in each. Of the levels that can be compared, (+1/0) differs most: r²SCAN+rVV10, HSE06 and DD-RSH-CAM put it 67%, 74% and 77% of the way up their gaps, and differ by 10% of the gap. These results aren't independent: the hybrids start from r²SCAN+rVV10's structures and spins, or from each other's, and try no other charge, and r²SCAN+rVV10 takes HSE06's band edges.", "formation_energy_from_the_elements_in_mid_gap": {"about": "The guest comes from its element at 0 K, and any atom that it replaces returns to its own, so no compound limits their chemical potentials. The Fermi level is in the middle of HSE06's gap, and each method has its own lowest charge there. The elements have r²SCAN's structures and magnetic orders in each method, but for weak moments and moves worth under 0.05 eV, and any change that r²SCAN found in a larger supercell is added in each. Unless it's noted otherwise, the r²SCAN and rev-vdW-DF2 values are VASP's, shifted by our DFT code's difference from it on single points in r²SCAN. The HSE06 value comes from the same code and supercells as its levels, with no dispersion forces. The rev-vdW-DF2 value comes from single points in VASP on r²SCAN's structures and spins, at each charge within 0.5 eV of the lowest in r²SCAN. HSE06's and rev-vdW-DF2's formation energies haven't been checked against measurements. The charge in mid-gap is +1 in r²SCAN+rVV10, +2 in HSE06, +2 in rev-vdW-DF2. HSE06's value rests on elemental Hf, and a hybrid is poorly suited to a metal with partly filled d bands.", "r²SCAN+rVV10": {"program": "VASP, shifted towards our DFT code", "charge": 1, "energy_eV": -1.0}, "HSE06": {"program": "our DFT code", "charge": 2, "energy_eV": -1.12, "by_charge_with_fermi_level_at_valence_band_top_eV": {"+2": -2.58, "+1": -1.78, "0": -0.69}}, "rev-vdW-DF2": {"program": "VASP, shifted towards our DFT code", "charge": 2, "energy_eV": -0.84}, "agreement": {"on_the_sign": "they agree", "spread_eV": 0.28, "spread_as_percent_of_the_mean_size": 28}}, "explaining_quantities": {"about": "These are for the first supercell, and the charges that came out stable, except those whose energy is only an estimate. Each functional relaxes from the last one's structure, and stops once it's predicted to gain under 8 meV more (16 in r²SCAN, after its first step), so distances may be a few hundredths of an Å off its own minimum, or still the last one's. One k-point can split bonds that should be equal, by as much as 6% for a soft centre in a narrow gap, and so a splitting of that size doesn't show a real distortion. A guest's move off its site may be false too. Orbitals are Kohn–Sham ones at the supercell's one k-point, which misses the band edges, and count from that functional's own valence-band top with no correction for the cell's charge, so they aren't transition levels. The nearest atoms needn't all be bonded.", "host_band_edges_on_r²SCAN+rVV10's_structure_with_the_mean_potentials_aligned": {"r²SCAN+rVV10": {"valence_band_top_eV": 0.0, "conduction_band_bottom_eV": 1.1}, "HSE06": {"valence_band_top_eV": -0.16, "conduction_band_bottom_eV": 1.3}}, "host_static_permittivity_in_r²SCAN_principal_values": [17.0, 17.6, 21.9], "r²SCAN+rVV10": {"moments_and_shares": "within VASP's atomic spheres", "nearest_atoms_of_the_replaced_atom_Å": {"S": [2.44], "Se": [2.56, 2.58]}, "by_charge": {"+2": {"nearest_atoms_Å": {"S": [2.61, 2.82, 2.98], "Se": [2.73, 2.82, 2.96, 3.01], "Ge": [2.98, 3.02]}, "guest_off_its_site_Å": 0.72, "largest_move_of_a_host_atom_Å": 0.49, "the_cell's_moment_μB": 0, "highest_filled_orbital": {"eV": -0.25, "percent_on_the_guest": 2}, "lowest_empty_orbital": {"eV": 1.12, "percent_on_the_guest": 20}}, "+1": {"nearest_atoms_Å": {"S": [2.49, 2.8], "Se": [2.67, 2.76, 3.05], "Ge": [3.0]}, "guest_off_its_site_Å": 0.43, "largest_move_of_a_host_atom_Å": 0.35, "the_cell's_moment_μB": 1, "moment_on_the_guest_μB": 0.4, "highest_filled_orbital": {"eV": 0.71, "percent_on_the_guest": 51}, "lowest_empty_orbital": {"eV": 1.13, "percent_on_the_guest": 10}}, "0": {"is_settled": false, "nearest_atoms_Å": {"S": [2.43, 2.69], "Se": [2.57, 2.74], "Ge": [2.86, 2.93]}, "guest_off_its_site_Å": 0.63, "largest_move_of_a_host_atom_Å": 0.46, "the_cell's_moment_μB": 0, "highest_filled_orbital": {"eV": 0.32, "percent_on_the_guest": 21}, "lowest_empty_orbital": {"eV": 0.93, "percent_on_the_guest": 35}}}}, "HSE06": {"moments_and_shares": "Hirshfeld's and Voronoi's, in our DFT code", "nearest_atoms_of_the_replaced_atom_Å": {"S": [2.43], "Se": [2.56, 2.56]}, "by_charge": {"+2": {"nearest_atoms_Å": {"S": [2.6, 2.83, 2.99], "Se": [2.73, 2.78, 2.95, 3.04], "Ge": [2.98, 3.02]}, "guest_off_its_site_Å": 0.72, "largest_move_of_a_host_atom_Å": 0.46, "the_cell's_moment_μB": 0, "highest_filled_orbital": {"eV": -0.25, "percent_on_the_guest": 2}, "lowest_empty_orbital": {"eV": 1.5, "percent_on_the_guest": 9}}, "+1": {"nearest_atoms_Å": {"S": [2.5, 2.78], "Se": [2.68, 2.75, 3.09], "Ge": [2.97]}, "guest_off_its_site_Å": 0.46, "largest_move_of_a_host_atom_Å": 0.36, "the_cell's_moment_μB": 1, "moment_on_the_guest_μB": 0.52, "highest_filled_orbital": {"eV": 0.74, "percent_on_the_guest": 41}, "lowest_empty_orbital": {"eV": 1.52, "percent_on_the_guest": 5}}, "0": {"nearest_atoms_Å": {"S": [2.45, 2.66], "Se": [2.58, 2.75], "Ge": [2.88, 2.92]}, "guest_off_its_site_Å": 0.67, "largest_move_of_a_host_atom_Å": 0.48, "the_cell's_moment_μB": 0, "highest_filled_orbital": {"eV": 0.35, "percent_on_the_guest": 15}, "lowest_empty_orbital": {"eV": 1.31, "percent_on_the_guest": 21}}}}, "DD-RSH-CAM": {"moments_and_shares": "Hirshfeld's and Voronoi's, in our DFT code", "nearest_atoms_of_the_replaced_atom_Å": {"S": [2.44], "Se": [2.56, 2.57]}, "by_charge": {"+2": {"nearest_atoms_Å": {"S": [2.6, 2.82, 2.98], "Se": [2.74, 2.78, 2.95, 3.03], "Ge": [2.99, 3.03]}, "guest_off_its_site_Å": 0.72, "largest_move_of_a_host_atom_Å": 0.48, "the_cell's_moment_μB": 0, "highest_filled_orbital": {"eV": -0.24, "percent_on_the_guest": 2}, "lowest_empty_orbital": {"eV": 1.47, "percent_on_the_guest": 7}}, "+1": {"nearest_atoms_Å": {"S": [2.5, 2.78], "Se": [2.67, 2.75, 3.07], "Ge": [2.98]}, "guest_off_its_site_Å": 0.44, "largest_move_of_a_host_atom_Å": 0.36, "the_cell's_moment_μB": 1, "moment_on_the_guest_μB": 0.48, "highest_filled_orbital": {"eV": 0.72, "percent_on_the_guest": 38}, "lowest_empty_orbital": {"eV": 1.46, "percent_on_the_guest": 6}}, "0": {"nearest_atoms_Å": {"S": [2.45, 2.67], "Se": [2.59, 2.76], "Ge": [2.89, 2.94]}, "guest_off_its_site_Å": 0.65, "largest_move_of_a_host_atom_Å": 0.46, "the_cell's_moment_μB": 0, "highest_filled_orbital": {"eV": 0.36, "percent_on_the_guest": 15}, "lowest_empty_orbital": {"eV": 1.29, "percent_on_the_guest": 20}}}}}, "structure": {"host": {"relaxed_in": "r²SCAN+rVV10", "relaxed_by": "our DFT code", "cell": {"a": 5.879, "b": 5.879, "c": 11.485, "alpha": 101.76, "beta": 102.22, "gamma": 100.71}, "sites": [["Ge", "2i", 0.1277, 0.246, 0.1248], ["Ge", "2i", 0.2418, 0.616, 0.6208], ["Ge", "2i", 0.2437, 0.8702, 0.3798], ["Ge", "2i", 0.3627, 0.2547, 0.8678], ["Se", "2i", 0.2075, 0.697, 0.1512], ["Se", "2i", 0.2975, 0.8064, 0.8498], ["Se", "2i", 0.3033, 0.2989, 0.3545], ["S", "2i", 0.1889, 0.2112, 0.6502]], "starting_structure": "an ordered model of a disordered alloy, made by putting other elements into a structure from the Materials Project or the Crystallography Open Database and relaxing it with the learned potential PET-OMat"}, "defect_in_r²SCAN+rVV10": {"supercell_vectors_Å": [[-11.759, 0.017, -0.021], [3.539, -2.952, -10.849], [-3.71, -11.548, 0.007]], "the_16_nearest_atoms_from_the_guest_by_charge_Å": {"+2": [["S", -2.51, -0.28, -0.68], ["Se", -0.23, 2.62, -0.71], ["Se", 0.1, -0.04, -2.82], ["S", -1.48, 1.23, 2.07], ["Se", 0.57, -2.76, -0.9], ["S", 2.85, 0.01, -0.86], ["Ge", -0.87, -1.93, 2.1], ["Se", 1.67, -1.33, 2.12], ["Ge", 1.77, 1.27, 2.09], ["Ge", -2.66, -2.72, -0.59], ["Ge", 3.1, -2.42, -0.54], ["Ge", 2.24, 3.28, -0.58], ["Ge", 2.58, 0.29, -3.3], ["Ge", 0.17, -2.52, -3.46], ["Ge", -3.92, 0.81, 1.65], ["Ge", -1.55, 3.75, 1.69]], "+1": [["S", -2.38, -0.42, -0.6], ["Se", 0.08, 2.6, -0.62], ["Se", 0.43, -0.14, -2.72], ["S", -1.23, 1.15, 2.23], ["Ge", -0.21, -2.0, 2.23], ["Se", 0.95, -2.81, -0.7], ["Ge", 2.11, 0.78, 2.2], ["S", 3.37, -0.17, -0.74], ["Ge", -2.37, -2.85, -0.41], ["Se", 2.26, -1.7, 2.65], ["Ge", 2.57, 3.14, -0.4], ["Ge", -2.84, 0.06, -3.03], ["Ge", 0.54, -2.64, -3.25], ["Ge", -3.68, 0.74, 1.94], ["Ge", 2.95, 0.16, -3.14], ["Ge", -1.27, 3.66, 1.9]], "0, not settled": [["S", -2.22, -0.69, -0.72], ["Se", 0.32, 2.45, -0.7], ["S", -1.11, 0.99, 2.23], ["Se", 0.76, -0.48, -2.59], ["Ge", 0.28, -2.1, 1.93], ["Ge", 2.22, 0.25, 1.89], ["Se", 1.35, -3.34, -0.72], ["Ge", -2.08, -3.12, -0.4], ["S", 3.81, -0.6, -0.76], ["Ge", 2.87, 2.84, -0.37], ["Ge", -2.56, -0.24, -3.17], ["Se", 2.68, -2.12, 2.41], ["Ge", -1.09, 3.47, 2.07], ["Ge", -3.11, 2.79, -0.47], ["Ge", -0.13, 2.64, -3.28], ["Ge", -3.62, 0.58, 2.12]]}}}, "notes": {"on all the methods": ["Charges from +2 to 0 were calculated, in a supercell of 64 atoms whose images lie 11.8 Å apart. There, at one mean-value k-point, away from Γ, VASP relaxed 62 defect structures with PBEsol, and then, with r²SCAN+rVV10, the best at each charge that the defect held. A relaxation stops, often at its first step in the second functional, once it is predicted to gain under 4 meV more in the first or 8 meV in the second (16 after its first step), and that gain is counted. One that runs out of steps may have up to 50 meV left. The size correction (after Kumagai and Oba) uses a static permittivity of 17 to 22 by axis. Of the structures in PBEsol, 20 began from random distortions on the reported site, at charges of +2, +1 and 0, and three of these came to no usable end. Where PBEsol left other forms near the best there, the lowest few were relaxed in r²SCAN+rVV10 too. Last, four in PBEsol began from the best structure of a nearby charge. That stage found no clearly lower state that is counted. Since the first supercell's size can decide between close structures, one more of them, at a charge of +1, was relaxed in r²SCAN+rVV10 in a larger one too. No clearly lower state came of that. Afterwards the best structure on the reported site was relaxed again in r²SCAN+rVV10 with another net moment: 0 μB at 0. Such starting structures were picked by the spins that a hybrid or a second code had found in a first pass, by close d orbitals, or by the next charge's new spin. That gave a lower state, in the first supercell by 0.50 eV at 0 (from 2 to 0 μB). Each of three sites of Ge had its own search through the charges. The numbers here are for the site Ge3, on which the defect costs least in PBEsol at a charge of +2. Of the four sites that Ge has, only three were calculated.", "The levels on the other sites are only for information, and are from r²SCAN+rVV10's energies in the first supercell, counted from HSE06's valence-band top. On Ge2 it costs 0.20 eV less in mid-gap, and has (+2/+1) at 0.74 eV; (+1/0) at 1.42 eV, though not all of that is settled. On Ge1 it costs 0.06 eV less in mid-gap, and has (+2/+1) at 0.82 eV; (+1/0) not settled. So a lower state on another site may have been missed.", "Only the nearest neighbours are listed, so longer bonds may be left out.", "An element's sites are numbered in the order in which the structure lists them.", "Every value leaves out spin–orbit coupling, which in r²SCAN+rVV10 hardly changes the host's gap. It is strong in the 5d shell of Hf, so any level or spin that involves that shell is less sure.", "The host was relaxed with its symmetry kept. On a coarser k-mesh that both codes took, VASP's gap with the supercell's PAW files differs from our DFT code's in HSE06 by −0.006 eV (−0.4%), and in DD-RSH-CAM by +0.026 eV (+1.8%).", "DD-RSH-CAM's share of exact exchange comes from the electronic permittivity in r²SCAN, and wasn't made self-consistent. Fitted to the screening in the random-phase approximation on r²SCAN's bands, its inverse range is 1.24 Å⁻¹.", "The search can still miss a lower structure. In 91 settled defects of a random sample, twelve further random starting structures at each charge that they held lowered the least energy at some Fermi level by over 0.1 eV in 11, in r²SCAN's first supercell. The median of those falls was 0.4 eV (17% of the gap), and the largest 1.9 eV. Counting unstable charges too, 27 of 424 states fell by over 0.1 eV. This record's values include no such further random structures.", "To scale any error here, 0.1 eV is 6.9% of this crystal's gap in HSE06. The tests and other runs of ours that the methods' notes cite mostly used earlier builds of the programs."], "on r²SCAN+rVV10": ["Aligned by the mean electrostatic potential, HSE06's valence-band top lies 0.16 eV below r²SCAN+rVV10's, and its conduction-band bottom 0.19 eV above r²SCAN+rVV10's, whose gap is 1.10 eV with the supercell's settings. Unless it is said below, a deep level stays put while those edges move, so its depth changes by that edge's shift.", "With r²SCAN+rVV10, VASP also relaxed the states that are stable or nearly so in a larger supercell, of 144 atoms whose images lie 15.6 Å apart, and corrected them likewise. That changed their energies by −0.03 eV at +2, −0.10 eV at +1 and −0.10 eV at 0. In that cell they and the perfect crystal were last relaxed with four k-points in place of one, which by itself changed their energies by up to 0.05 eV. The results include those changes, while the structures and the relaxation that follows a capture are the first cell's. Any other charge takes the change of the nearest one that was repeated. Counting from the valence-band top, the first cell alone gave (+2/+1) at 0.79 eV; (+1/0) at 0.99 eV.", "At a charge of +2, it has 3 S at 2.61 to 2.98 Å, 4 Se at 2.73 to 3.01 Å and 2 Ge at 2.98 to 3.02 Å, where Ge had 1 S at 2.43 Å and 2 Se at 2.56 Å, and lies 0.7 Å off the site. At a charge of +1, with one unpaired electron and 61% of the atoms' spin on one Hf, it has 2 S at 2.49 to 2.80 Å, 3 Se at 2.67 to 3.05 Å and 1 Ge at 3.00 Å, where Ge had 1 S at 2.43 Å and 2 Se at 2.56 Å, and lies 0.4 Å off the site. At a charge of 0, it has 2 S at 2.43 to 2.69 Å, 2 Se at 2.57 to 2.74 Å and 2 Ge at 2.86 to 2.93 Å, where Ge had 1 S at 2.43 Å and 2 Se at 2.56 Å, and lies 0.6 Å off the site.", "These energies put the crystal 31 meV per atom above its competing phases of other formulas, so it is taken as level with them, which narrows the chemical potentials' range or fixes them.", "At a charge of +2 the defect can capture an electron from the conduction-band bottom, which frees 0.73 eV. Its luminescence isn't settled, since with the atoms held the charge of +1 didn't stay on the defect, so these numbers are only for information. The atoms then move, by 10.0 amu^½ Å in mass-weighted distance, and give 0.33 eV to phonons, so the emission peaks at 0.41 eV. Of that relaxation, 0.03 eV is the correction for the cell's size, mostly for the ions' polarisation beyond it. The motion and its forces are only those within the cell. By the forces that set off that motion, the phonons' mean energy is 7 meV, and so the Huang–Rhys factor is 47. That makes the band 0.11 eV wide at half its height in the cold, and 0.31 eV at 300 K. The two states' parabolas cross 0.13 eV up, which is the classical barrier to capture without light. Any error in HSE06's gap passes into these energies.", "Where Hf has a partly filled d or f shell, its levels are less sure, since r²SCAN misplaces such a shell. The spin isn't settled, since in the first supercell, with two unpaired electrons the charge of 0 lies only about 0.12 eV higher than with none. No run was made at a negative charge, since the search stops where PBEsol shows no level of the defect's own for more electrons, so such a state isn't ruled out.", "The chemical potentials rest on energies at 0 K in r²SCAN+rVV10, by our DFT code, of the elements, the host and any competing phases, each relaxed within its symmetry and searched for lower magnetic states in small cells. Those phases were picked from lists of known and predicted crystals by earlier calculations and learned potentials' estimates, so one may have been missed. Unmeasured cells that seem to be only the host with a little of the guest weren't counted.", "The formation energy depends only on the difference between the two chemical potentials, and other pairs may give the same."], "on HSE06": ["Our DFT code then relaxed the perfect cell and five of the defect's structures in HSE06, on the same lattice but without dispersion forces. The perfect cell's atoms moved by up to 0.02 Å, which gained 0.02 eV, and the defect's structures were given the same moves beforehand. The valence-band top and the gap of 1.47 eV are HSE06's by our DFT code for the crystal's own cell, whose atoms were relaxed likewise, but on a k-mesh and with its symmetry kept. That widened the gap by 0.01 eV.", "At each structure's end our DFT code searched for a lower electronic state, with the net spin free. The atoms were held in that search, so it can miss a state that is lower only once they have moved. For the states that count it found none more than 0.03 eV lower.", "With r²SCAN+rVV10, VASP also relaxed the states that are stable or nearly so in a larger supercell, of 144 atoms whose images lie 15.6 Å apart, and corrected them likewise. That changed their energies by −0.03 eV at +2, −0.10 eV at +1 and −0.10 eV at 0. In that cell they and the perfect crystal were last relaxed with four k-points in place of one, which by itself changed their energies by up to 0.05 eV. HSE06 wasn't run in that cell, and its energies at those charges are given the same changes. Any other charge takes the change of the nearest one that was repeated.", "As the Fermi level rises through the gap, the defect's charge goes from +2 to +1, then 0. (+2/+1) lies 0.80 eV above the valence-band top and 0.67 eV below the conduction-band bottom. (+1/0) lies 1.09 eV above the valence-band top and 0.37 eV below the conduction-band bottom. No negative state was found to be stable in the gap.", "Counting from the valence-band top, the study from r²SCAN+rVV10's energies, in HSE06's gap of 1.46 eV on r²SCAN's structure, has (+2/+1) at 0.72 eV; (+1/0) at 0.98 eV.", "At a charge of +2, it has 3 S at 2.60 to 2.99 Å, 4 Se at 2.73 to 3.04 Å and 2 Ge at 2.98 to 3.02 Å, where Ge had 1 S at 2.43 Å and 2 Se at 2.56 Å, and lies 0.7 Å off the site. At a charge of +1, with one unpaired electron and 52% of the atoms' spin on one Hf, it has 2 S at 2.50 to 2.78 Å, 3 Se at 2.68 to 3.09 Å and 1 Ge at 2.97 Å, where Ge had 1 S at 2.43 Å and 2 Se at 2.56 Å, and lies 0.5 Å off the site. At a charge of 0, it has 2 S at 2.45 to 2.66 Å, 2 Se at 2.58 to 2.75 Å and 2 Ge at 2.88 to 2.92 Å, where Ge had 1 S at 2.43 Å and 2 Se at 2.56 Å, and lies 0.7 Å off the site.", "The defect's own relaxation in HSE06 gained 0.03 eV at +2, 0.04 eV at +1 and 0.03 eV at 0.", "At a charge of +1 the defect can capture a hole from the valence-band top, which frees 0.80 eV. The atoms then move, by 10.0 amu^½ Å in mass-weighted distance, and give 0.20 eV to phonons, so the emission peaks at 0.59 eV. Of that relaxation, 0.09 eV is the correction for the cell's size, mostly for the ions' polarisation beyond it. The motion and its forces are only those within the cell. By the forces that set off that motion, the phonons' mean energy is 26 meV. That makes the band 0.17 eV wide at half its height in the cold, and 0.25 eV at 300 K. The two states' parabolas cross 0.44 eV up, which is the classical barrier to capture without light. Any error in HSE06's gap passes into these energies. Stiff modes rule the phonons' mean energy, and far softer ones the atoms' motion, so that Huang–Rhys factor can't be trusted. This isn't the light of a transition within Hf's own d or f shells, which wasn't calculated. This hybrid's light, as it's calculated here, wasn't checked against measurement.", "Where Hf has a partly filled d or f shell, its levels are less sure, since its starting structures and spins come from semilocal functionals, and a hybrid too can misplace such a shell. No run was made at a negative charge, since the search stops where PBEsol shows no level of the defect's own for more electrons, so such a state isn't ruled out."], "on DD-RSH-CAM": ["Our DFT code then relaxed the perfect cell and five of the defect's structures in DD-RSH-CAM, on the same lattice but without dispersion forces. The perfect cell's atoms moved by up to 0.02 Å, which gained 0.01 eV, and the defect's structures were given the same moves beforehand. The valence-band top and the gap of 1.41 eV are DD-RSH-CAM's by our DFT code for the crystal's own cell, whose atoms were relaxed likewise, but on a k-mesh and with its symmetry kept. That hardly changed the gap. DD-RSH-CAM's share of exact exchange falls from 100% at short range to 8% at long range, which is the inverse of the crystal's electronic permittivity, and is half way between at 0.4 Å.", "At each structure's end our DFT code searched for a lower electronic state, with the net spin free. The atoms were held in that search, so it can miss a state that is lower only once they have moved. For the states that count it found none more than 0.03 eV lower.", "With r²SCAN+rVV10, VASP also relaxed the states that are stable or nearly so in a larger supercell, of 144 atoms whose images lie 15.6 Å apart, and corrected them likewise. That changed their energies by −0.03 eV at +2, −0.10 eV at +1 and −0.10 eV at 0. In that cell they and the perfect crystal were last relaxed with four k-points in place of one, which by itself changed their energies by up to 0.05 eV. DD-RSH-CAM wasn't run in that cell, and its energies at those charges are given the same changes. Any other charge takes the change of the nearest one that was repeated.", "As the Fermi level rises through the gap, the defect's charge goes from +2 to +1, then 0. (+2/+1) lies 0.80 eV above the valence-band top and 0.61 eV below the conduction-band bottom. (+1/0) lies 1.09 eV above the valence-band top and 0.32 eV below the conduction-band bottom. No negative state was found to be stable in the gap.", "Counting from the valence-band top, the study from r²SCAN+rVV10's energies, in HSE06's gap of 1.5 eV, has (+2/+1) at 0.72 eV; (+1/0) at 0.98 eV. That puts (+2/+1) 0.73 eV and (+1/0) 0.47 eV below HSE06's conduction-band bottom.", "At a charge of +2, it has 3 S at 2.60 to 2.98 Å, 4 Se at 2.74 to 3.03 Å and 2 Ge at 2.99 to 3.03 Å, where Ge had 1 S at 2.43 Å and 2 Se at 2.56 Å, and lies 0.7 Å off the site. At a charge of +1, with one unpaired electron and 48% of the atoms' spin on one Hf, it has 2 S at 2.50 to 2.78 Å, 3 Se at 2.67 to 3.07 Å and 1 Ge at 2.98 Å, where Ge had 1 S at 2.43 Å and 2 Se at 2.56 Å, and lies 0.4 Å off the site. At a charge of 0, it has 2 S at 2.45 to 2.67 Å, 2 Se at 2.59 to 2.76 Å and 2 Ge at 2.89 to 2.94 Å, where Ge had 1 S at 2.43 Å and 2 Se at 2.56 Å, and lies 0.6 Å off the site.", "The defect's own relaxation in DD-RSH-CAM gained 0.02 eV at +2, 0.03 eV at +1 and 0.03 eV at 0.", "At a charge of +1 the defect can capture a hole from the valence-band top, which frees 0.80 eV. The atoms then move, by 10.3 amu^½ Å in mass-weighted distance, and give 0.22 eV to phonons, so the emission peaks at 0.59 eV. Of that relaxation, 0.09 eV is the correction for the cell's size, mostly for the ions' polarisation beyond it. The motion and its forces are only those within the cell. By the forces that set off that motion, the phonons' mean energy is 22 meV. That makes the band 0.16 eV wide at half its height in the cold, and 0.26 eV at 300 K. The two states' parabolas cross 0.40 eV up, which is the classical barrier to capture without light. Any error in DD-RSH-CAM's gap passes into these energies. Stiff modes rule the phonons' mean energy, and far softer ones the atoms' motion, so that Huang–Rhys factor can't be trusted. This isn't the light of a transition within Hf's own d or f shells, which wasn't calculated. This hybrid's light, as it's calculated here, wasn't checked against measurement.", "Where Hf has a partly filled d or f shell, its levels are less sure, since its starting structures and spins come from semilocal functionals, and a hybrid too can misplace such a shell. No run was made at a negative charge, since the search stops where PBEsol shows no level of the defect's own for more electrons, so such a state isn't ruled out."]}, "run_times": ["HSE06 single point, with a search for lower states, in our DFT code, 2 runs (64 atoms): 131 to 206 s each on 8 vCPUs (AMD EPYC).", "HSE06 relaxation, with a search for lower states, in our DFT code, 6 runs (64 atoms): 131 to 1,468 s each on 8 vCPUs (AMD EPYC, Intel Xeon).", "HSE06 band edges of the host in our DFT code (16 atoms): 18 s on 16 vCPUs (AMD EPYC).", "HSE06 relaxation of the host's own cell in our DFT code (16 atoms): 236 s on 8 vCPUs (Intel Xeon).", "HSE06 band edges of the host in our DFT code (16 atoms): 35 s on 8 vCPUs (AMD EPYC).", "DD-RSH-CAM single point, with a search for lower states, in our DFT code, 2 runs (64 atoms): 311 to 356 s each on 8 vCPUs (AMD EPYC, Intel Xeon).", "DD-RSH-CAM relaxation, with a search for lower states, in our DFT code, 6 runs (64 atoms): 286 to 2,556 s each on 8 vCPUs (AMD EPYC, Intel Xeon).", "DD-RSH-CAM band edges of the host in our DFT code (16 atoms): 32 s on 16 vCPUs (AMD EPYC).", "DD-RSH-CAM relaxation of the host's own cell in our DFT code (16 atoms): 495 s on 8 vCPUs (Intel Xeon).", "DD-RSH-CAM band edges of the host in our DFT code (16 atoms): 177 s on 8 vCPUs (Intel Xeon).", "HSE06 single point of a reference in our DFT code, 2 runs (2 atoms): 16 to 21 s each on 8 vCPUs (AMD EPYC).", "r²SCAN+rVV10 single point, with a search for lower states, in our DFT code, 4 runs (64 atoms): 95 to 290 s each on 8 vCPUs (AMD EPYC, Intel Xeon).", "r²SCAN+rVV10 single point of a reference in our DFT code, 2 runs (2 atoms): 3 to 7 s each on 8 vCPUs (AMD EPYC).", "G₀W₀ of the host in our DFT code (16 atoms): 109 s on 16 vCPUs (Intel Xeon).", "G₀W₀ of a doped supercell in our DFT code (64 atoms): 85 s on 16 vCPUs (AMD EPYC)."]}